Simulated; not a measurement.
{"formula": "Cu2CoTe3", "space_group": "C2/m", "property": "band gap", "method": {"name": "HSE06, without phonons or spin–orbit coupling, but for the values that name the coupling", "program": "dft", "known_error": "In our tests HSE06 closed several narrow gaps, of up to 0.3 eV, and an optical one of 0.75 eV. A zero can also be false where the real crystal has a lower symmetry."}, "notes": ["The calculation keeps the crystal's symmetry, so it could miss a gap that needs orbitals or charges to order, or atoms to pair."], "caution": "The crystal's structure or ground state is in some doubt; see the notes after the results.", "structure": {"cell": {"a": 19.873, "b": 3.936, "c": 6.791, "beta": 95.71}, "sites": [["Cu", "4i", 0.0293, 0, 0.1672], ["Cu", "4i", 0.2871, 0, 0.5689], ["Co", "4i", 0.3348, 0, 0.9442], ["Te", "4i", 0.1018, 0, 0.8693], ["Te", "4i", 0.245, 0, 0.1995], ["Te", "4i", 0.4142, 0, 0.6525]], "relaxed_in": "r²SCAN", "starting_structure": "a calculated one from the Alexandria database"}, "values": {"band_gap_eV": 0.0, "band_gap_with_spin_orbit_eV": 0.0}, "ground_state": {"method": "r²SCAN", "program": "dft", "energy_above_hull_meV_per_atom": 99, "band_gap_eV": 0.0, "band_gap_with_spin_orbit_eV": 0.0, "magnetic_order": "none", "kind_of_order_is_decided_in_this_method": false}, "notes_on_the_results": {"notes": ["When HSE06 is made self-consistent with spin–orbit coupling, there is still no gap.", "The remaining notes are on the crystal's structure and ground state.", "The magnetic order is undecided, since the lowest states are too close to rank with confidence."]}, "run_times": {"this_property": ["HSE06 single point with band energies (12 atoms, 64 k-points, bands at 6 k-points): 1.9 min on 16 vCPUs (Intel Xeon).", "HSE06 single point (12 atoms, 64 k-points): 20 s on 16 vCPUs (AMD EPYC).", "r²SCAN+SOC single point with band energies (12 atoms, 135 k-points, with a search for the band edges over many further k-points): 55 s on 16 vCPUs (Intel Xeon).", "HSE06+SOC single point with band energies (12 atoms, 64 k-points, bands at 2 k-points): 8.8 min on 32 vCPUs (Intel Xeon).", "Together these used 5.5 vCPU-hours."]}}